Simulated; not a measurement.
{"formula": "SrNiAuP", "space_group": "P4/nmm", "property": "relaxed structure and formation energy", "method": {"name": "r²SCAN", "program": "dft", "known_error": "On compounds other than oxides and halides in our tests, it missed measured formation enthalpies by 0.06 eV per atom and volumes by 1.6% on average. Its competing phases and elements may have used any of our builds. Put on one zero, their energies agreed within 0.13 meV per atom in nine of ten, but about one magnetic run in fifty ended in another state."}, "notes": ["A learned potential took the relaxation's first steps, and DFT finished it. No distortion of lower symmetry was looked for, except any that an order of spins or orbitals brings, so the crystal may be unstable against one.", "The values with spin–orbit coupling rest on a further run, with no atom moved. All the others leave it out.", "The hull is built from a list of measured and predicted phases of these elements, in the same method. Most of those were relaxed by a learned potential and then loosely by DFT, which in a few left the potential's cell as it was.", "In our tests the cohesive energies of 22 transition metals missed by 0.4 eV per atom on average, and a compound carries its elements' errors in proportion.", "The states at the Fermi level are averaged over about 0.1 eV.", "Our list of phases has no other structure of this formula, so none was compared."], "values": {"formation_energy_eV_per_atom": -0.8, "energy_above_hull_meV_per_atom": 73, "cohesive_energy_eV_per_atom": 4.11, "band_gap_eV": 0.0, "states_at_fermi_level_per_eV_per_atom": 0.49, "unenhanced_sommerfeld_coefficient_mJ_per_K2_per_mol_of_atoms": 1.16, "density_g_per_cm3": 7.77, "volume_Å3_per_atom": 19.98, "magnetic_order": "none", "formation_energy_with_spin_orbit_eV_per_atom": -0.801, "band_gap_with_spin_orbit_eV": 0.0, "states_at_fermi_level_with_spin_orbit_per_eV_per_atom": 0.5, "dimensions_of_bonding": 3, "is_polar": false, "nearest_neighbours_Å": {"Ni–P": 2.25, "Au–Au": 2.74, "Sr–P": 3.14}, "neighbours": {"Sr": "4 P at 3.14 Å and 4 Au at 3.28 Å [1 more P at 3.83 Å]", "Ni": "4 P at 2.25 Å and 4 Ni at 2.74 Å [NiP₄ tetrahedron, angles 105 to 118°]", "Au": "4 Au at 2.74 Å and 4 Sr at 3.28 Å", "P": "4 Ni at 2.25 Å and 4 Sr at 3.14 Å [PNi₄Sr₄ square antiprism]"}, "shortest_distances_of_other_pairs_Å": {"Sr–Ni": 3.31, "Sr–Sr": 3.87}, "lowest_mixture_of_other_formulas": [{"formula": "SrNi5P3", "space_group": "Cmcm", "share_of_atoms": 0.375, "formation_energy_eV_per_atom": -0.764, "structure_is_from": "the Materials Project"}, {"formula": "SrAu2", "space_group": "Imma", "share_of_atoms": 0.25, "formation_energy_eV_per_atom": -0.793, "structure_is_from": "the Materials Project"}, {"formula": "SrAuP", "space_group": "P6_3/mmc", "share_of_atoms": 0.25, "formation_energy_eV_per_atom": -1.051, "structure_is_from": "the Materials Project"}, {"formula": "SrNiP", "space_group": "Cmce", "share_of_atoms": 0.125, "formation_energy_eV_per_atom": -1.005, "structure_is_by_analogy": true}], "energy_above_that_mixture_meV_per_atom": 73}, "structure": {"origin_choice": 2, "cell": {"a": 3.871, "c": 10.669}, "sites": [["Sr", "2c", 0.25, 0.25, 0.2514], ["Ni", "2a", 0.75, 0.25, 0], ["Au", "2b", 0.75, 0.25, 0.5], ["P", "2c", 0.25, 0.25, 0.892]], "relaxed_in": "r²SCAN", "before_relaxation": {"source": "a calculated one from the Alexandria database", "space_group": "P4/nmm", "origin_choice": 2, "cell": {"a": 3.91, "c": 10.725}, "sites": [["Sr", "2c", 0.25, 0.25, 0.2487], ["Ni", "2a", 0.75, 0.25, 0], ["Au", "2b", 0.75, 0.25, 0.5], ["P", "2c", 0.25, 0.25, 0.8916]]}}, "notes_on_the_results": {"notes": ["Through its 4 P, Sr shares edges with 4 Sr and 4 Ni, and corners with 4 Sr (Sr–P–Sr 122°) and 8 Ni. Through its 4 P, Ni shares edges with 4 Sr and 4 Ni, and corners with 8 Sr and 4 Ni (Ni–P–Ni 118°). That count leaves out Au.", "The formation energy is relative to fcc Sr (ferromagnetic in r²SCAN, unlike the real metal; the moments lower that metal by about 8 meV per Sr atom), ferromagnetic fcc Ni, fcc Au and black P (measured enthalpies usually start from red P or else from white P, which lies higher).", "No lower state came from starting with parallel or opposed spins."]}, "run_times": {"relaxation_and_ground_state": ["The learned potential PET-OMat, first guess at the structure, which DFT may not use (8 atoms): 7 s on 4 vCPUs (AMD EPYC).", "r²SCAN single point, 10 runs: from 8 s (8 atoms, 196 k-points, light settings) to 27 s (16 atoms, 98 k-points, spin-polarised, light settings) on 4 vCPUs (AMD EPYC), summing to 2.3 min.", "r²SCAN single point, 2 runs (16 atoms, spin-polarised, light settings): 14 s (100 k-points) and 19 s (128 k-points) on 16 vCPUs (AMD EPYC).", "r²SCAN relaxation (8 atoms, 256 k-points, 4 steps): 22 s on 4 vCPUs (AMD EPYC).", "r²SCAN single point with band energies (8 atoms, 294 k-points, bands at 149 k-points): 15 s on 4 vCPUs (AMD EPYC).", "r²SCAN single point with density of states (8 atoms, 128 k-points, 1,024-point k-mesh for the density of states): 17 s on 4 vCPUs (AMD EPYC).", "r²SCAN+SOC single point with density of states (8 atoms, 128 k-points, 1,024-point k-mesh for the density of states): 20 s on 16 vCPUs (AMD EPYC).", "Together these used 28 vCPU-minutes."]}}